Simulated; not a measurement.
{"formula": "InPO4", "space_group": "Cmcm", "property": "band gap", "method": {"name": "HSE06, without phonons or spin–orbit coupling, but for the values that name the coupling", "program": "dft", "known_error": "In our tests on crystals other than halides to which it gave 4 to 6 eV, HSE06 missed 14 measured band gaps by 0.4 eV on average, nearly always too narrow, and 28 edges of absorption by as much, either way."}, "notes": ["Coordinates of k are in the reciprocal axes of the conventional cell.", "The remaining notes are on the crystal's structure and ground state.", "A crystal with this formula and space group has been made, but this one began from another, predicted structure, and needn't have the same arrangement of atoms."], "values": {"band_gap_eV": 4.7, "gap_type": "indirect", "valence_top_at": "zone-boundary point k = (0, 1, 0.5)", "conduction_bottom_at": "Γ", "least_direct_gap_eV": 4.95, "least_direct_gap_at": "Γ", "band_gap_with_spin_orbit_eV": 4.7}, "measured": ["Measured: band gap 4.5 eV (orthorhombic)."], "structure": {"cell": {"a": 6.588, "b": 6.949, "c": 6.412}, "sites": [["In", "4c", 0, 0.0984, 0.25], ["P", "4c", 0, 0.6687, 0.25], ["O", "8f", 0, 0.1879, 0.5637], ["O", "8g", 0.1869, 0.5407, 0.25]], "relaxed_in": "r²SCAN", "starting_structure": "a calculated one from the Alexandria database"}, "ground_state": {"method": "r²SCAN", "program": "dft", "energy_above_hull_meV_per_atom": 53, "band_gap_eV": 3.52, "magnetic_order": "none"}, "notes_on_the_results": {"notes": ["Spin–orbit coupling doesn't change the gap in r²SCAN on this structure, and so is taken not to change HSE06's.", "The remaining notes are on the crystal's structure and ground state.", "The crystal lies 53 meV per atom above another structure of this formula, a measured one (COD 2310636) in space group Cmcm too but with its atoms arranged differently."]}, "run_times": {"this_property": ["HSE06 single point with band energies (12 atoms, 32 k-points, bands at 2 k-points): 12 s on 16 vCPUs (AMD EPYC).", "r²SCAN+SOC single point with band energies (12 atoms, 72 k-points, with a search for the band edges over many further k-points): 8 s on 16 vCPUs (AMD EPYC).", "Together these used 5.3 vCPU-minutes.", "Of these, the runs added for a study of the band edges with spin–orbit coupling (methods run: r²SCAN+SOC) used 2.1 vCPU-minutes.", "A calculation may also rest on runs that weren't added for it."]}}